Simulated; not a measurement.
{"guest": "F", "face": "γ-TiAl(110)", "about": "F on the face and between the atoms under it. That bears on whether it gathers at the face of a growing film of TiAl, or is buried in it. The face was cut from the crystal with a = 2.81, c = 4.06 Å, with Al outermost. Its indices are those of the usual four-atom cell, whose a is √2 times that one. In r²SCAN+rVV10 a thinner clean slab has a lower magnetic state, which isn't used.", "coverage": "7 F atoms in the cell, or 10.2 on each nm². One goes under the face while the others stay on their sites.", "method": "Plane-wave PAW DFT in VASP 6.6.1, with its usual datasets at 450 eV. rev-vdW-DF2 made the structures, from the proposals of the learned potential PET-MAD. RPBE, BEEF-vdW and r²SCAN+rVV10 are single points on those, with all lengths scaled to each one's own lattice. The face is an ideal one, in a small cell with no other defect, and energies are electronic unless they say otherwise. The slab is Al30Ti24, 11.2 Å thick with its lowest 18 atoms held, in a cell of 0.68 nm² by 24.7 Å. Its k-mesh is 3×3 for structures and 4×4 shifted for energies, which are extrapolated from a Gaussian smearing of 0.2 eV, and have a dipole correction. The slab's runs have no spin, and each state was tested for a magnet from one start in rev-vdW-DF2. Against rev-vdW-DF2's, lengths are +1.2% in RPBE, +0.4% in BEEF-vdW, +0.0% in r²SCAN+rVV10. A depth is measured from the surface that a ball of radius 4 Å traces as it rolls over the film's nuclei. An atom is on the face where that is negative, shallow down to 2.15 Å, and deep from there to 5 Å.", "search": "PET-MAD relaxed 64 layers on the lone atom's sites, and DFT 3 of them. The layer is the lowest whose atoms all stay apart and on the face. It was then lowered by 1 move of a single atom to a better site on the face. The atom that goes under is PET-MAD's most weakly bound, among those whose removal moves no other by over 0.9 Å, if there are any. PET-MAD relaxed 389 starts of that atom, on the face and under it, and found 40 minima that leave the other atoms on their sites. DFT relaxed the lowest few of each zone, and also started in up to three shallow holes where PET-MAD has no minimum. A zone's state is the lowest that ended there. Any structure in which whole planes of the film had slid was set aside, even if lower, since these values are for the unfaulted film. PET-MAD then tried 96 bands between near minima, and 48 pushes of the atom. A top is the highest saddle that DFT converged on the lowest route that was found between two states, and was followed down on both sides. A route may begin at any site on the face whose depth is less than −0.8 Å, since moves along the face are taken to be easier. A lower state or route may exist, and a hop this near the face needn't have the bulk's barrier. Last, as a test, each buried state with a film atom over 0.6 Å off its clean site was shaken at random, by about 0.08 Å an atom, and relaxed again. One such shake can miss an unstable state.", "known_errors": ["Our check against measurements, mostly quoted ones, had only lone atoms in pure metals, with no halogen and only two on a lattice site. It added the interstitials' zero-point energies. For the deepest H's energy against the enthalpy of solution in the bulk, in 14 cases (H), rev-vdW-DF2 was off by a mean 0.11 eV (24% of their mean size), and by 21% in the changes between them, which met our mark. The first figure is 42% in RPBE, 52% in BEEF-vdW and 23% in r²SCAN+rVV10. For the face's state against the deepest, beside the enthalpy of segregation, in 15 cases (C, S, Si and H), rev-vdW-DF2 was off by a mean 0.29 eV (23% of their mean size), and by 56% in the changes between them, which missed our mark. The first figure is 25% in RPBE, 25% in BEEF-vdW and 30% in r²SCAN+rVV10. Those on a lattice site were off by 0.70 eV (50%) and 0.75 eV (79%), against measurements that we had marked beforehand as weak.", "For the barriers against measured ones, most of which are of diffusion in the bulk and were set beside the inner hop's, in 15 cases (C, H, N and O), rev-vdW-DF2 was off by a mean 0.24 eV (18% of their mean size), and by 34% in the changes between them, which missed our mark. The first figure is 17% in RPBE, 19% in BEEF-vdW and 19% in r²SCAN+rVV10.", "In random samples, the differences between a case's states and tops moved by a mean 0.01 eV (1% of their mean size) and at most 0.10 eV, in 174 cases, with two more k-points each way in rev-vdW-DF2. Lone atoms' formation energies then moved by a mean 0.01 eV (1% of their mean size) and at most 0.14 eV, in 171 cases. The Bader charges' grid wasn't tested.", "Our DFT code, a second code with its own datasets, differed on the energies between states and tops by a mean 0.02 eV (1% of their mean size) and at most 0.14 eV, in 122 cases, and in r²SCAN+rVV10 by a mean 0.02 eV (1% of their mean size) and at most 0.15 eV, in 122 cases. It didn't repeat the formation energies.", "On lattice sites, a larger slab moved those differences in rev-vdW-DF2 by a mean 0.11 eV (13% of their mean size) and at most 0.53 eV, in 18 cases, and the formation energies by a mean 0.09 eV (5% of their mean size) and at most 0.59 eV, in 20 cases.", "Between the atoms, a larger slab moved those differences in rev-vdW-DF2 by a mean 0.08 eV (4% of their mean size) and at most 0.37 eV, in 9 cases, and the formation energies by a mean 0.05 eV (4% of their mean size) and at most 0.20 eV, in 9 cases.", "With three times the starts, on the same potential, 1 of 119 states and 1 of 15 tops were new or over 0.05 eV lower."], "states": {"on the face": {"mean_formation_energy_eV": {"from": "HF less ½ H2, in the gas", "rev-vdW-DF2": -1.76, "RPBE": -1.43, "BEEF-vdW": -1.73, "r²SCAN+rVV10": -1.87, "range": "0.44 eV, 26% of their mean size", "signs": "agree"}, "in_rev-vdW-DF2": {"depth_Å": -1.53, "height_over_the_clean_face's_outermost_atoms_Å": 1.61, "nearest_neighbours_Å": {"Al": [1.82, 1.98]}, "nearest_other_guest_Å": 2.75, "bader_charge_e": -0.94, "largest_move_of_a_film_atom_Å": 1.02, "strain_energy_of_the_film_without_its_guests_on_the_structures_mesh_eV": 1.9, "wavenumbers_cm-1": "128 252 405", "it_and_its_neighbours_Å": "F 0.00 0.00 1.61; Al 1.14 -0.97 0.57; Al -0.43 1.32 0.20; F -1.87 -2.12 0.22; F -4.03 -1.32 1.48; F -0.76 2.70 1.50; F 1.19 -2.48 1.63; F 2.82 3.86 1.41; F -0.10 -4.29 0.29"}}, "shallow": {"energy_over_that_on_the_face_eV": {"rev-vdW-DF2": 2.34, "RPBE": 2.55, "BEEF-vdW": 2.5, "r²SCAN+rVV10": 2.4, "range": "0.21 eV, 9% of their mean size", "signs": "agree"}, "in_rev-vdW-DF2": {"depth_Å": 1.78, "height_over_the_clean_face's_outermost_atoms_Å": -2.36, "nearest_neighbours_Å": {"Al": [1.84], "Ti": [2.16, 2.22]}, "nearest_other_guest_Å": 2.46, "bader_charge_e": -0.96, "largest_move_of_a_film_atom_Å": 0.82, "strain_energy_of_the_film_without_its_guests_on_the_structures_mesh_eV": 3.3, "wavenumbers_cm-1": "215 255 421", "it_and_its_neighbours_Å": "F 0.00 0.00 -2.36; Al 1.71 0.60 -2.68; Ti -1.52 0.99 -1.18; Ti -0.56 -1.70 -1.04; F -1.99 2.28 0.39; F -1.36 -4.89 1.74; F 2.03 -0.80 1.35; F 1.03 2.01 1.57; F -3.23 0.30 1.79; F 0.05 0.17 0.10"}}, "deep": {"energy_over_that_on_the_face_eV": {"rev-vdW-DF2": 2.52, "RPBE": 2.71, "BEEF-vdW": 2.71, "r²SCAN+rVV10": 2.6, "range": "0.19 eV, 7% of their mean size", "signs": "agree"}, "in_rev-vdW-DF2": {"depth_Å": 2.66, "height_over_the_clean_face's_outermost_atoms_Å": -2.7, "nearest_neighbours_Å": {"Al": [1.86], "Ti": [2.15, 2.16, 2.18, 2.23]}, "nearest_other_guest_Å": 4.67, "bader_charge_e": -0.99, "largest_move_of_a_film_atom_Å": 0.84, "strain_energy_of_the_film_without_its_guests_on_the_structures_mesh_eV": 3.22, "wavenumbers_cm-1": "282 347 385", "it_and_its_neighbours_Å": "F 0.00 0.00 -2.70; Al 1.80 0.47 -2.62; Ti -1.11 1.07 -4.20; Ti 0.03 -1.63 -1.28; Ti -1.24 1.06 -1.26; Ti -0.10 -1.68 -4.17; F 1.80 3.36 0.34; F -0.29 4.29 1.59; F -2.83 1.04 2.26; F -1.09 -4.63 1.37; F 0.69 1.50 1.67; F 3.68 1.25 0.36"}}}, "barriers": {"rates": "By transition-state theory for one atom, at kT/h over the highest in free energy of the top and the two states, with no tunnelling or count of equivalent paths. Only that atom vibrates, harmonically and as in rev-vdW-DF2, with modes under 50 cm⁻¹ raised to that. At a top it has the two modes across its own motion.", "°C": [200, 300, 400], "from the face to the shallow state": {"route": "PET-MAD's route has 3 saddles, of which DFT tried the highest 1. DFT tried the tops of 2 routes.", "inward": {"barrier_eV": {"rev-vdW-DF2": 2.41, "RPBE": 2.56, "BEEF-vdW": 2.54, "r²SCAN+rVV10": 2.48, "range": "0.15 eV, 6% of their mean size"}, "rev-vdW-DF2_zero_point_change_to_the_top_eV": -0.01, "rev-vdW-DF2_prefactor_at_300_°C_per_s": "3.2e+12", "log10_rate_constant_per_s": {"rev-vdW-DF2": [-13.1, -8.6, -5.5], "RPBE": [-14.7, -9.9, -6.6], "BEEF-vdW": [-14.5, -9.8, -6.5], "r²SCAN+rVV10": [-13.8, -9.2, -6.0], "range": [1.6, 1.3, 1.1]}}, "outward": {"no_single_barrier_or_rate": "On PET-MAD the route passes a minimum 2.5 eV under this state, at a depth of -0.7 Å, from which it has to climb 1.1 eV. If it is that deep, it would hold the atom, and the top's height wouldn't give the time that this way takes.", "top_over_this_state_eV": {"rev-vdW-DF2": 0.07, "RPBE": 0.01, "BEEF-vdW": 0.04, "r²SCAN+rVV10": 0.07, "range": "0.06 eV, of values near zero"}}, "top_in_rev-vdW-DF2": {"depth_Å": 1.77, "height_over_the_clean_face's_outermost_atoms_Å": -2.34, "nearest_neighbours_Å": {"Al": [1.84], "Ti": [2.15, 2.22]}, "nearest_other_guest_Å": 2.46, "bader_charge_e": -0.96, "largest_move_of_a_film_atom_Å": 0.85, "strain_energy_of_the_film_without_its_guests_on_the_structures_mesh_eV": 3.28, "wavenumbers_cm-1": "248 423", "it_and_its_neighbours_Å": "F 0.00 0.00 -2.34; Al -1.74 -0.48 -2.69; Ti 1.52 -0.87 -1.11; Ti 0.41 1.81 -1.12; F -0.10 -0.07 0.11; F -2.05 0.94 1.39; F 1.37 4.85 1.65; F 3.41 -0.50 2.10; F -1.10 -1.90 1.56; F 1.98 -2.20 0.41"}, "minima_on_its_two_sides_in_rev-vdW-DF2": {"outer": {"is": "shallow", "depth_Å": 1.73, "eV_against_the_top_on_the_structures_mesh": 0.0}, "inner": {"is": "shallow", "depth_Å": 1.75, "eV_against_the_top_on_the_structures_mesh": -0.06}}}, "from the shallow state to the deep state": {"route": "PET-MAD's route has 8 saddles, of which DFT tried the highest 2. DFT tried the tops of 2 routes.", "inward": {"no_single_barrier_or_rate": "In rev-vdW-DF2 on the structures' mesh, the route passes a minimum 1.36 eV under this state, at a depth of -0.6 Å, from which it has to climb 1.84 eV. That minimum would hold the atom, and the top's height wouldn't give the time that this way takes.", "top_over_this_state_eV": {"rev-vdW-DF2": 0.51, "RPBE": 0.34, "BEEF-vdW": 0.41, "r²SCAN+rVV10": 0.61, "range": "0.27 eV, 58% of their mean size"}}, "outward": {"no_single_barrier_or_rate": "In rev-vdW-DF2 on the structures' mesh, the route passes a minimum 1.52 eV under this state, at a depth of -0.6 Å, from which it has to climb 1.47 eV. That minimum would hold the atom, and the top's height wouldn't give the time that this way takes.", "top_over_this_state_eV": {"rev-vdW-DF2": 0.33, "RPBE": 0.18, "BEEF-vdW": 0.21, "r²SCAN+rVV10": 0.42, "range": "0.24 eV, 84% of their mean size"}}, "top_in_rev-vdW-DF2": {"depth_Å": 2.05, "height_over_the_clean_face's_outermost_atoms_Å": -1.87, "nearest_neighbours_Å": {"Al": [1.83], "Ti": [2.0, 2.26]}, "nearest_other_guest_Å": 3.58, "bader_charge_e": -0.99, "largest_move_of_a_film_atom_Å": 1.73, "strain_energy_of_the_film_without_its_guests_on_the_structures_mesh_eV": 4.21, "wavenumbers_cm-1": "202 480", "it_and_its_neighbours_Å": "F 0.00 0.00 -1.87; Al 1.46 -0.45 -2.88; Ti -1.76 0.39 -0.99; Ti -0.19 -2.17 -1.26; F 1.48 2.47 0.27; F -0.51 3.66 1.56; F -3.52 0.35 2.53; F -4.24 2.66 1.38; F 0.20 0.84 1.97; F 3.28 0.48 0.35"}, "minima_on_its_two_sides_in_rev-vdW-DF2": {"outer": {"is": "on the face", "depth_Å": -0.36, "eV_against_the_top_on_the_structures_mesh": -1.78}, "inner": {"is": "deep", "depth_Å": 2.68, "eV_against_the_top_on_the_structures_mesh": -0.32}}}}, "doubts": ["Some of these results are doubtful; see the notes after them."], "notes_on_the_results": {"doubts": ["The shallow state isn't the lowest that was found. A structure with a further guest on another site lies 0.78 eV lower, in rev-vdW-DF2 on the structures' mesh, and such structures weren't sought for themselves.", "The top before the shallow state may be too high, as another route couldn't be settled in DFT. Its proposed saddle didn't converge.", "The top before the shallow state is mainly a motion of other atoms than the one that goes in, so its prefactors are rough.", "The top before the deep state has a whole plane of the film shifted sideways by 0.4 Å, so its energy may depend on the slab's size."]}, "run_times": ["rev-vdW-DF2 single points on a crystal at several volumes in VASP (2 atoms): 267 s on 16 vCPUs (Intel Xeon).", "RPBE single points on a crystal at several volumes in VASP (2 atoms): 44 s on 16 vCPUs (AMD EPYC).", "BEEF-vdW single points on a crystal at several volumes in VASP (2 atoms): 256 s on 16 vCPUs (Intel Xeon).", "r²SCAN+rVV10 single points on a crystal at several volumes in VASP (2 atoms): 143 s on 16 vCPUs (AMD EPYC).", "a search with the learned potential PET-MAD, 14 runs (54 to 61 atoms): 25 to 6,739 s each on 16 vCPUs (AMD EPYC, Intel Xeon).", "rev-vdW-DF2 relaxation of a slab in VASP, with the learned potential PET-MAD choosing the steps, 32 runs (54 to 61 atoms): 407 to 4,223 s each on 16 vCPUs (AMD EPYC, Intel Xeon).", "rev-vdW-DF2 single point on a slab in VASP, with Bader's charges by critic2, 14 runs (54 to 61 atoms): 577 to 975 s each on 16 vCPUs (AMD EPYC, Intel Xeon).", "RPBE, BEEF-vdW and r²SCAN+rVV10 single points on a slab in VASP, 10 runs (54 to 61 atoms): 2,158 to 4,858 s each on 16 vCPUs (AMD EPYC, Intel Xeon).", "rev-vdW-DF2 test for spin in VASP (54 atoms): 1,442 s on 16 vCPUs (AMD EPYC).", "rev-vdW-DF2 test for spin, force constants of a guest, and single point without it in VASP, 9 runs (61 atoms): 1,996 to 3,458 s each on 16 vCPUs (AMD EPYC, Intel Xeon).", "rev-vdW-DF2 search for a saddle in VASP, with the learned potential PET-MAD choosing the steps, 11 runs (61 atoms): 1,555 to 3,461 s each on 16 vCPUs (AMD EPYC, Intel Xeon).", "rev-vdW-DF2 relaxations from a saddle's two sides in VASP, with the learned potential PET-MAD choosing the steps, 4 runs (61 atoms): 1,451 to 5,566 s each on 16 vCPUs (AMD EPYC, Intel Xeon).", "rev-vdW-DF2 band between two minima in VASP, with the learned potential PET-MAD choosing the steps, 3 runs (61 atoms): 8,350 to 14,605 s each on 32 vCPUs (AMD EPYC).", "rev-vdW-DF2 relaxation of a molecule, and its single points in four functionals, in VASP, 2 runs (2 atoms): 132 to 278 s each on 16 vCPUs (AMD EPYC, Intel Xeon)."]}